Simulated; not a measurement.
{"formula": "HgGa2S4", "space_group": "I-4", "property": "band gap under pressure", "method": {"name": "r²SCAN, from cells of slightly less and more volume with the shape and atoms relaxed, at 0 K", "program": "dft", "known_error": "In our tests of r²SCAN on nine mostly stiff crystals without moments, the gap's dE/d ln V was on average 1.0 eV from the measured one and its dE/dP 7 meV per GPa, though a soft crystal's error per GPa can be many times that."}, "notes": ["The slopes leave out spin–orbit coupling, which can change them.", "The remaining notes are on the crystal's structure and ground state.", "The gap in r²SCAN is typically 20 to 30% too narrow, by our tests."], "caution": "The crystal's structure or ground state is in some doubt; see the notes after the results.", "structure": {"cell": {"a": 5.588, "c": 10.26}, "sites": [["Hg", "2a", 0, 0, 0], ["Ga", "2b", 0, 0, 0.5], ["Ga", "2c", 0, 0.5, 0.25], ["S", "8g", 0.2306, 0.2269, 0.6365]], "relaxed_in": "r²SCAN", "starting_structure": "a measured one from the Crystallography Open Database"}, "values": {"gap_slope_with_pressure_meV_per_GPa": 59.4, "gap_slope_with_log_volume_eV": -2.58, "least_direct_gap_slope_with_log_volume_eV": -2.58, "hydrostatic_bulk_modulus_GPa": 43.4}, "measured": ["The measured bulk modulus is 48.1 GPa, by compression (quoted by Garcia-Sanchez et al., Journal of Materials Chemistry C, 2023).", "A bulk modulus that is fitted to volumes under pressure depends on how fast the fit lets it rise with pressure, and can be off by several per cent. At room temperature it also tends to lie below its value at 0 K.", "Measured: bulk modulus 48.1 GPa (defect chalcopyrite, powder, high-pressure experiment).", "Measured: bulk modulus 48.4 GPa (powder, high-pressure XRD in methanol-ethanol)."], "ground_state": {"method": "r²SCAN", "program": "dft", "energy_above_hull_meV_per_atom": 0, "band_gap_eV": 2.05, "band_gap_with_spin_orbit_eV": 2.04, "magnetic_order": "none"}, "notes_on_the_results": {"notes": ["With 2% less and more volume (steps of 0.02 in ln V), and the shape and atoms relaxed, the pressure changes by +0.90 and −0.83 GPa, which is a bulk modulus of 43.4 GPa. Each 1% of volume changes a by 0.37% and c by 0.25%.", "The r²SCAN gap changes by +49 meV when squeezed and by −54 meV when stretched, so dE/d ln V is −2.58 eV and dE/dP is 59.4 meV per GPa.", "The gap stays direct, so the least direct gap has nearly the same slope.", "The remaining notes are on the crystal's structure and ground state.", "Learned potentials relaxed some other structures of this formula and put them higher, and DFT didn't calculate them, so one may still be lower."]}, "run_times": {"this_property": ["r²SCAN relaxation in a fixed cell, 5 runs (7 atoms, 245 k-points): from 6 s (1 step) to 12 s (4 steps) on 16 vCPUs (AMD EPYC), summing to 43 s.", "r²SCAN single point with band energies, 3 runs (7 atoms, 4×4×4 k-mesh): from 12 s (bands at 24 k-points) to 15 s (bands at 44 k-points) on 4 vCPUs (AMD EPYC), summing to 40 s.", "Together these used 14 vCPU-minutes."]}}